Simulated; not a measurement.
{"material": "P6₃/mmc Hf(0001) on P6₃/mmc Hf₃Al₃C₅(0001)", "family": "joints between two conductors", "design": {"substrate": "Hf3Al3C5", "film": "Hf", "fit": 1}, "method": "One abrupt interface between two stoichiometric slabs in vacuum, at 0 K, with the film strained to the substrate. Indices are on the axes of each space group's standard setting. Each crystal was relaxed beforehand in r²SCAN+rVV10 in VASP. The learned potential PET-MAD ranked its faces and endings, and with D3 chose the arrangement, and but for magnetic metals and some other magnets set the film's thinning and inner displacements and each slab's far face, which DFT holds as they are. r²SCAN+rVV10 in our DFT code (PAW, 480 eV, dipole correction) relaxed up to 6 Å on each side of the interface, and the same atoms of each slab alone, for up to three pairs of endings. The values are those of the pair with the highest work of separation less the cost of its two cuts, which is the potential's less what the bare slabs gain in DFT.", "check_against_measurements": {"summary": "The works were compared with published values for 30 pairs. The 6 pairs of solid elements, whose values rest on estimated surface energies, were 0.27 J/m² off (root mean square), but the 24 of a metal on a carbide, nitride or boride, mostly measured as liquid drops and then raised by 28% (the median by which the solid metals' calculated surface energies exceed their liquids' measured surface tensions), were 1.3 J/m² too high on average, and their differences hardly beat predicting none (1.15 against 1.26 J/m²). The work functions of 41 faces, nearly all of elements, were 0.31 eV off, and 0.11 eV too low on average. Works between other compounds, and the distance, are unchecked. About a fifth of the library was added after this comparison: most of its magnets, ordered alloys and semimetals, every crystal of over 24 atoms, and those with Pr, Nd or a noble gas.", "properties": {"work of separation": {"bar": "missed, with an error in a change of 1.18 J/m², against a bar of 0.45 and 1.44 for predicting no change", "least_change_taken_as_resolved": "1.45 J/m²"}, "contact potential": {"bar": "missed, with an error in a change of 0.41 eV, against a bar of 0.30 and 0.82 for predicting no change", "least_change_taken_as_resolved": "0.45 eV"}}}, "warnings": ["Nothing tests how far the two crystals would react in time, or whether this interface could be grown. Other faces, endings or oxygen contents can give very different values."], "caution": "Some of these results are doubtful; see the notes after them.", "substrate": {"formula": "Hf3Al3C5", "space_group": "P6_3/mmc", "lattice_lengths_A": [3.312, 3.312, 27.327], "face": "(0001)", "cells_in_the_ending": 1, "outer_planes_before_relaxing": "Al, C at 0.7 Å, Hf at 2.2 Å", "on_the_relaxed_bare_face": "each element's outermost atom lies at a depth of 0.0 Å for Al, 0.6 Å for C and 2.2 Å for Hf", "bare_work_function_eV": 3.27}, "film": {"formula": "Hf", "space_group": "P6_3/mmc", "lattice_lengths_A": [3.183, 3.183, 5.022], "face": "(0001)", "cells_in_the_ending": 1, "outer_planes_before_relaxing": "Hf, Hf at 2.5 Å", "note": "The lattice lengths are the unstrained crystal's, and the bare levels the strained film's.", "bare_work_function_eV": 4.63}, "fit": "13 cells of Hf(0001) on 12 of Hf₃Al₃C₅(0001), with [2-750] along [1-100], in 114.0 Å² and 197 atoms; the film is strained by +0.0% and +0.0% in the plane and +0.0% along its normal", "values": {"work_of_separation_J_per_m2": 3.53, "shortest_distance_across_A": 2.76, "contact_potential_eV": 1.36}, "standard_errors": {}, "definitions": {"work_of_separation_J_per_m2": "The energy to part the interface into two relaxed slabs, with the film still strained.", "shortest_distance_across_A": "The shortest distance between an atom of the substrate and one of the film.", "contact_potential_eV": "The film's work function less the substrate's, on the bare faces that join."}, "search": ["the learned potential PET-MAD, with D3's dispersion, relaxed 32 placings of 2 pairs of endings, and has a work of separation of 3.52 J/m² for this one", "Hf₃Al₃C₅ ends, before relaxing and in one cell of its face, in Al, C at 0.7 Å, Hf at 2.2 Å", "Hf ends, before relaxing and in one cell of its face, in Hf, Hf at 2.5 Å"], "other_endings": ["in the same DFT with Hf₃Al₃C₅ ending in AlC, Al at 2.0 Å, C at 2.7 Å, which ranks 0.87 J/m² behind: contact potential +0.33 eV and work of separation 2.72 J/m², with a bare work function of 4.30 eV for Hf₃Al₃C₅ and Hf–C nearest across (its joined cell's furthest atom, of Al, moved 0.42 Å)"], "bonding": "shortest distance across 2.76 Å (Hf–Al, the film's atom first); contacts within 1.17 times their covalent radii and 0.7 Å of both atoms' shortest: Hf–Al 32.5 per nm² at 2.76–3.16 Å, Hf–C 2.6 per nm² at 2.83–2.84 Å", "structure": {"cell_A": [[0.0, 11.474, 0.0], [-9.937, -5.737, 0.0], [0.0, 0.0, 38.4]], "symbols": "Al C Al C Hf C Hf C Hf C Al Al C Al C Hf C Hf C Hf C Al Al C Al C Hf C Hf C Hf C Al Al C Al C Hf C Hf C Hf C Al Al C Al C Hf C Hf C Hf C Al Al C Al C Hf C Hf C Hf C Al Al C Al C Hf C Hf C Hf C Al Al C Al C Hf C Hf C Hf C Al Al C Al C Hf C Hf C Hf C Al Al C Al C Hf C Hf C Hf C Al Al C Al C Hf C Hf C Hf C Al Al C Al C Hf C Hf C Hf C Al Hf Hf Hf Hf Hf Hf Hf Hf Hf Hf Hf Hf Hf Hf Hf Hf Hf Hf Hf Hf Hf Hf Hf Hf Hf Hf Hf Hf Hf Hf Hf Hf Hf Hf Hf Hf Hf Hf Hf Hf Hf Hf Hf Hf Hf Hf Hf Hf Hf Hf Hf Hf Hf Hf Hf Hf Hf Hf Hf Hf Hf Hf Hf Hf Hf", "substrate_atoms": 132, "positions_from_the_learned_potential_A": [[-8.28, -2.87, 7.05], [-6.63, -1.92, 7.27], [-6.62, -1.91, 9.23], [-8.28, -2.87, 10.14], [-8.28, -0.96, 11.52], [-6.62, -1.91, 12.81], [-8.28, -2.88, 14.15], [-8.28, -0.95, 15.5], [-6.63, -1.9, 16.74], [-8.3, -2.86, 18.22], [-8.27, -0.96, 19.01], [-4.97, 8.6, 7.05], [-3.31, 9.56, 7.27], [-3.31, -1.91, 9.23], [-4.97, -2.87, 10.14], [-4.97, -0.96, 11.52], [-3.31, -1.91, 12.81], [-4.97, 8.6, 14.14], [-4.97, -0.96, 15.49], [-3.32, 9.55, 16.74], [-4.94, -2.85, 18.2], [-4.97, -0.95, 18.96], [-6.63, -0.0, 7.05], [-4.97, 0.95, 7.27], [-4.97, 0.96, 9.23], [-6.62, 0.0, 10.14], [-6.63, 1.91, 11.52], [-4.97, 0.96, 12.81], [-6.63, 0.0, 14.14], [-6.63, 1.93, 15.52], [-4.96, 0.95, 16.74], [-6.62, -0.03, 18.18], [-6.53, 1.85, 18.98], [-8.28, 2.87, 7.05], [-6.63, 3.82, 7.27], [-6.62, 3.83, 9.23], [-8.28, 2.87, 10.14], [-8.28, 4.78, 11.52], [-6.62, 3.82, 12.81], [-8.28, 2.87, 14.16], [-8.28, 4.78, 15.54], [-6.63, 3.83, 16.82], [-8.27, 2.84, 18.35], [-8.28, 4.78, 19.19], [-3.32, -0.0, 7.05], [-1.66, 0.95, 7.27], [-1.65, 0.96, 9.23], [-3.31, 0.0, 10.14], [-3.31, 1.91, 11.52], [-1.66, 0.96, 12.81], [-3.31, -0.0, 14.14], [-3.31, 1.91, 15.5], [-1.66, 0.95, 16.77], [-3.34, 0.02, 18.19], [-3.33, 1.91, 19.01], [-4.97, 2.87, 7.05], [-3.31, 3.82, 7.27], [-3.31, 3.83, 9.23], [-4.97, 2.87, 10.14], [-4.97, 4.78, 11.52], [-3.31, 3.82, 12.81], [-4.97, 2.87, 14.15], [-4.98, 4.78, 15.52], [-3.3, 3.82, 16.76], [-4.96, 2.89, 18.21], [-4.86, 4.79, 18.98], [-6.63, 5.73, 7.05], [-4.97, 6.69, 7.27], [-4.97, 6.69, 9.23], [-6.62, 5.74, 10.14], [-6.63, 7.65, 11.52], [-4.97, 6.69, 12.81], [-6.63, 5.74, 14.16], [-6.64, 7.64, 15.52], [-4.97, 6.7, 16.77], [-6.61, 5.77, 18.34], [-6.61, -3.71, 18.98], [-0.0, 11.47, 7.05], [-8.28, 6.69, 7.27], [-8.28, -4.78, 9.23], [-9.94, -5.74, 10.14], [-0.0, 1.91, 11.52], [-8.28, -4.78, 12.81], [-9.93, 5.73, 14.16], [-9.93, -3.84, 15.52], [-8.29, 6.69, 16.82], [-0.03, 0.0, 18.34], [-0.06, 2.0, 18.98], [-1.66, 2.87, 7.05], [-0.0, 3.82, 7.27], [-9.94, -1.91, 9.23], [-1.66, 2.87, 10.14], [-1.66, 4.78, 11.52], [0.0, 3.82, 12.81], [-1.65, 2.87, 14.15], [-1.66, 4.78, 15.49], [-0.0, 3.84, 16.75], [-1.7, 2.89, 18.19], [-1.65, 4.78, 18.99], [-3.32, 5.73, 7.05], [-1.66, 6.69, 7.27], [-1.65, 6.69, 9.23], [-3.31, 5.74, 10.14], [-3.31, 7.65, 11.52], [-1.66, 6.69, 12.81], [-3.32, 5.74, 14.14], [-3.32, 7.65, 15.5], [-1.66, 6.69, 16.75], [-3.28, 5.76, 18.19], [-3.3, 7.67, 19.01], [-0.0, 5.73, 7.05], [-8.28, 0.95, 7.27], [-8.28, 0.96, 9.23], [-9.94, 0.0, 10.14], [-0.0, 7.65, 11.52], [-8.28, 0.96, 12.81], [-9.93, 0.0, 14.14], [-9.93, 1.92, 15.52], [-8.28, 0.95, 16.77], [-9.93, -0.04, 18.18], [-0.05, 7.56, 18.98], [-1.66, 8.6, 7.05], [-0.0, 9.56, 7.27], [-9.94, 3.83, 9.23], [-1.66, 8.61, 10.14], [-1.66, 10.52, 11.52], [0.0, 9.56, 12.81], [-1.65, 8.61, 14.15], [-1.65, 10.51, 15.52], [-9.93, 3.82, 16.81], [-1.65, 8.59, 18.21], [-1.76, -1.0, 18.98], [-2.16, 2.99, 31.35], [-0.38, 3.44, 28.93], [-2.16, 3.0, 26.37], [-0.28, 3.52, 23.77], [-1.81, 2.9, 21.24], [-4.45, 0.78, 31.35], [-2.67, 1.23, 28.93], [-4.45, 0.79, 26.37], [-2.7, 1.3, 23.86], [-3.41, -0.02, 21.2], [-1.4, -0.1, 31.35], [-9.55, -5.39, 28.93], [-1.39, -0.09, 26.37], [-9.64, -5.15, 24.01], [-0.47, 0.22, 21.1], [-6.75, -1.42, 31.35], [-4.96, -0.98, 28.93], [-6.74, -1.41, 26.37], [-4.96, -0.98, 23.79], [-6.56, -0.08, 21.21], [-3.69, 9.17, 31.35], [-1.9, 9.61, 28.93], [-3.68, 9.18, 26.37], [-1.92, 9.8, 23.84], [-4.92, -2.78, 21.2], [-0.63, 8.29, 31.35], [-8.78, 2.99, 28.93], [-0.63, 8.29, 26.37], [-8.94, 2.81, 24.0], [-1.53, 8.55, 21.18], [-9.04, -3.63, 31.35], [-7.25, -3.18, 28.93], [-9.04, -3.62, 26.37], [-7.1, -3.26, 23.83], [-8.39, -2.95, 21.17], [-5.98, 6.96, 31.35], [-4.2, 7.41, 28.93], [-5.98, 6.97, 26.37], [-4.14, 7.4, 23.86], [-6.19, 6.04, 21.11], [-2.93, 6.08, 31.35], [-1.14, 6.53, 28.93], [-2.92, 6.09, 26.37], [-1.25, 6.58, 23.76], [-3.2, 5.85, 21.23], [-9.8, -0.54, 31.35], [-8.02, -0.09, 28.93], [-9.8, -0.53, 26.37], [-8.06, -0.14, 23.87], [-9.88, -0.15, 21.24], [-8.28, 4.76, 31.35], [-6.49, 5.2, 28.93], [-8.27, 4.76, 26.37], [-6.25, 5.16, 24.0], [-8.28, 4.79, 22.16], [-5.22, 3.87, 31.35], [-3.43, 4.32, 28.93], [-5.21, 3.88, 26.37], [-3.42, 4.21, 23.76], [-4.98, 3.01, 21.18], [-7.51, 1.67, 31.35], [-5.73, 2.11, 28.93], [-7.51, 1.67, 26.37], [-5.87, 2.0, 23.83], [-8.23, 2.36, 21.09]], "relaxed_positions_A": [[-8.28, -2.87, 7.05], [-6.63, -1.92, 7.27], [-6.62, -1.91, 9.23], [-8.28, -2.87, 10.14], [-8.28, -0.96, 11.52], [-6.62, -1.91, 12.81], [-8.28, -2.87, 14.14], [-8.28, -0.95, 15.51], [-6.63, -1.91, 16.74], [-8.3, -2.86, 18.25], [-8.27, -0.97, 19.05], [-4.97, 8.6, 7.05], [-3.31, 9.56, 7.27], [-3.31, -1.91, 9.23], [-4.97, -2.87, 10.14], [-4.97, -0.96, 11.52], [-3.31, -1.91, 12.81], [-4.97, 8.6, 14.14], [-4.97, -0.96, 15.5], [-3.32, 9.56, 16.74], [-4.96, -2.85, 18.25], [-4.97, -0.95, 18.99], [-6.63, -0.0, 7.05], [-4.97, 0.95, 7.27], [-4.97, 0.96, 9.23], [-6.62, 0.0, 10.14], [-6.63, 1.91, 11.52], [-4.97, 0.96, 12.81], [-6.62, 0.0, 14.14], [-6.63, 1.92, 15.52], [-4.96, 0.95, 16.73], [-6.62, -0.02, 18.23], [-6.55, 1.87, 19.0], [-8.28, 2.87, 7.05], [-6.63, 3.82, 7.27], [-6.62, 3.83, 9.23], [-8.28, 2.87, 10.14], [-8.28, 4.78, 11.52], [-6.62, 3.82, 12.81], [-8.28, 2.87, 14.15], [-8.28, 4.78, 15.55], [-6.63, 3.83, 16.79], [-8.27, 2.83, 18.35], [-8.28, 4.78, 19.18], [-3.32, -0.0, 7.05], [-1.66, 0.95, 7.27], [-1.65, 0.96, 9.23], [-3.31, 0.0, 10.14], [-3.31, 1.91, 11.52], [-1.66, 0.96, 12.81], [-3.31, -0.0, 14.14], [-3.31, 1.91, 15.51], [-1.66, 0.96, 16.76], [-3.33, 0.0, 18.25], [-3.32, 1.92, 19.04], [-4.97, 2.87, 7.05], [-3.31, 3.82, 7.27], [-3.31, 3.83, 9.23], [-4.97, 2.87, 10.14], [-4.97, 4.78, 11.52], [-3.31, 3.82, 12.81], [-4.97, 2.87, 14.14], [-4.98, 4.78, 15.52], [-3.3, 3.83, 16.74], [-4.96, 2.89, 18.26], [-4.89, 4.8, 19.0], [-6.63, 5.73, 7.05], [-4.97, 6.69, 7.27], [-4.97, 6.69, 9.23], [-6.62, 5.74, 10.14], [-6.63, 7.65, 11.52], [-4.97, 6.69, 12.81], [-6.63, 5.74, 14.15], [-6.63, 7.64, 15.52], [-4.96, 6.7, 16.76], [-6.6, 5.76, 18.35], [-6.63, -3.74, 19.0], [-0.0, 11.47, 7.05], [-8.28, 6.69, 7.27], [-8.28, -4.78, 9.23], [-9.94, -5.74, 10.14], [-0.0, 1.91, 11.52], [-8.28, -4.78, 12.81], [-9.94, 5.74, 14.15], [-9.93, -3.84, 15.52], [-8.28, 6.69, 16.79], [-0.03, 0.01, 18.36], [-0.05, 1.99, 19.0], [-1.66, 2.87, 7.05], [-0.0, 3.82, 7.27], [-9.94, -1.91, 9.23], [-1.66, 2.87, 10.14], [-1.66, 4.78, 11.52], [0.0, 3.82, 12.81], [-1.65, 2.87, 14.14], [-1.66, 4.78, 15.5], [-0.0, 3.83, 16.74], [-1.69, 2.89, 18.22], [-1.66, 4.78, 19.03], [-3.32, 5.73, 7.05], [-1.66, 6.69, 7.27], [-1.65, 6.69, 9.23], [-3.31, 5.74, 10.14], [-3.31, 7.65, 11.52], [-1.66, 6.69, 12.81], [-3.31, 5.74, 14.14], [-3.32, 7.65, 15.51], [-1.66, 6.69, 16.74], [-3.28, 5.76, 18.22], [-3.3, 7.66, 19.05], [-0.0, 5.73, 7.05], [-8.28, 0.95, 7.27], [-8.28, 0.96, 9.23], [-9.94, 0.0, 10.14], [-0.0, 7.65, 11.52], [-8.28, 0.96, 12.81], [-9.94, 0.0, 14.14], [-9.93, 1.92, 15.52], [-8.28, 0.95, 16.76], [-9.93, -0.04, 18.22], [-0.03, 7.57, 19.0], [-1.66, 8.6, 7.05], [-0.0, 9.56, 7.27], [-9.94, 3.83, 9.23], [-1.66, 8.61, 10.14], [-1.66, 10.52, 11.52], [0.0, 9.56, 12.81], [-1.65, 8.61, 14.14], [-1.65, 10.52, 15.53], [-9.93, 3.82, 16.79], [-1.64, 8.59, 18.26], [-1.73, -1.0, 19.0], [-2.17, 3.0, 31.37], [-0.38, 3.44, 28.95], [-2.16, 3.0, 26.39], [-0.31, 3.53, 23.8], [-1.8, 2.91, 21.28], [-4.46, 0.79, 31.37], [-2.68, 1.23, 28.95], [-4.46, 0.8, 26.39], [-2.72, 1.28, 23.91], [-3.39, -0.06, 21.22], [-1.4, -0.09, 31.37], [-9.56, -5.38, 28.95], [-1.4, -0.08, 26.39], [-9.62, -5.17, 24.03], [-0.5, 0.25, 21.14], [-6.75, -1.42, 31.37], [-4.97, -0.97, 28.95], [-6.75, -1.41, 26.39], [-4.97, -0.97, 23.88], [-6.52, -0.03, 21.25], [-3.7, 9.18, 31.37], [-1.91, 9.62, 28.95], [-3.69, 9.18, 26.39], [-1.9, 9.77, 23.93], [-4.97, -2.78, 21.22], [-0.64, 8.29, 31.37], [-8.79, 3.0, 28.95], [-0.63, 8.3, 26.39], [-8.93, 2.83, 24.04], [-1.53, 8.52, 21.25], [-9.05, -3.62, 31.37], [-7.26, -3.18, 28.95], [-9.04, -3.62, 26.39], [-7.12, -3.25, 23.93], [-8.44, -2.92, 21.26], [-5.99, 6.97, 31.37], [-4.2, 7.41, 28.95], [-5.99, 6.98, 26.39], [-4.14, 7.44, 23.91], [-6.18, 6.05, 21.15], [-2.93, 6.09, 31.37], [-1.15, 6.53, 28.95], [-2.93, 6.09, 26.39], [-1.27, 6.58, 23.8], [-3.21, 5.83, 21.27], [-9.81, -0.53, 31.37], [-8.03, -0.09, 28.95], [-9.81, -0.53, 26.39], [-8.03, -0.16, 23.91], [-9.91, -0.15, 21.28], [-8.28, 4.76, 31.37], [-6.5, 5.21, 28.95], [-8.28, 4.77, 26.39], [-6.29, 5.16, 24.03], [-8.3, 4.76, 22.05], [-5.23, 3.88, 31.37], [-3.44, 4.32, 28.95], [-5.22, 3.89, 26.39], [-3.41, 4.22, 23.8], [-4.95, 3.03, 21.24], [-7.52, 1.67, 31.37], [-5.73, 2.12, 28.95], [-7.51, 1.68, 26.39], [-5.86, 2.02, 23.91], [-8.23, 2.31, 21.14]], "largest_force_eV_per_A": 0.029}, "notes_on_the_results": {"warnings": ["Hf₃Al₃C₅ has few states at its Fermi level, which its faces, strain or doping can therefore move, and it's calculated without spin–orbit coupling.", "The joined cell has rearranged, moving an atom of Hf in Hf by 1.4 Å, and another search could end elsewhere."]}, "run_times": ["structure search with the learned potential PET-MAD and D3 (197 atoms): 467 s on 16 vCPUs (AMD EPYC).", "r²SCAN+rVV10 relaxation of a slab in our DFT code, 5 runs (65 to 197 atoms): 137 to 1,833 s each on 16 vCPUs (AMD EPYC).", "r²SCAN+rVV10 single point of a slab in our DFT code, 2 runs (197 atoms): 643 to 785 s each on 60 vCPUs (Intel Xeon).", "r²SCAN+rVV10 single point of a slab in our DFT code, 3 runs (65 to 132 atoms): 169 to 214 s each on 16 vCPUs (AMD EPYC)."]}